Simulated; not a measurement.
{"material": "amorphous SiO₂/largely crystalline HfO₂ with an oxide layer of 75% Y and 25% Ti", "family": "dipole layers between amorphous silica and largely crystalline hafnia", "design": {"dopant": "Ti", "codopant": "Y", "share": 75}, "added_cations_1e14_per_cm2": {"Ti": 1.81, "Y": 5.44}, "method": "Learned potentials made this structure. NEP89 quenched the two films, and PET-MAD relaxed them, and then, with every mass set to 25 u, melted the middle of the stack at 5000 K, held it at 3200 K for 4.5 ps, cooled it to 1400 K in 9 ps and then to 100 K, and relaxed it. r²SCAN at 500 eV (PAW, Γ point, dipole correction) then relaxed it for up to 12 steps, towards 0.12 eV/Å. Atoms tagged 0 stayed where the potentials put them, and those tagged 2 moved as one body. The undoped stacks' and crystalline oxides' values were calculated beforehand in the DFT code, with the same PAW files. A threshold shift is the vacuum step of a blank, which is the same stack with a layer of HfO₂, less this stack's.", "check_against_measurements": "This method missed its check: for six elements, differences between mean shifts were 0.32 V off, where 0.25 was allowed and predicting no change gives 0.44. That supports a large change's direction, and not its size. The other quantities are unchecked. Measured with Ti alone, in other stacks: about +0.25 V for 1 nm of its oxide (Maeng et al., Applied Physics Letters 96, 082905, 2010). Measured with Y alone, in other stacks: −0.14 V for 0.1 nm of its oxide, and −0.22 V for 0.7 nm (Zheng et al., IEEE Transactions on Electron Devices, 2022).", "limits": "There is no silicon channel, gate metal or fixed charge, and the layer was put at the interface by hand. The potentials have no explicit long-range electrostatics. PET-MAD's energies favour large dipoles more than r²SCAN's do, so it probably exaggerates differences between layers. The slab's free faces can set its gap. The melt's height is fixed by an assumed volume for each oxide, which the added thickness mostly repeats.", "note": "This is one small glass. Its step scatters from glass to glass by 0.6 to 1.2 V, depending on the layer, so only the mean of many is a prediction. A state's shares are as the DFT code divides it among the atoms, and another division would give other shares.", "zero_of_the_shifts": "The blank only adds HfO₂ to HfO₂, which should shift nothing, yet its vacuum step lies 0.26 ± 0.05 V from that of the stack with no layer, for an unknown cause. So the zero of these shifts is unsure by about that much, and those from the blank were mostly more negative than the measured ones. This layer's mean shift is negative from the blank and positive from the stack with no layer, so the calculation doesn't show which way it moves a threshold.", "threshold_shift_of_all_cells_V": {"mean": -0.217, "standard_error": 0.07, "cells": 128, "mean_from_the_stack_with_no_layer": 0.047}, "r2SCAN": {"vacuum_step_hafnia_less_silica_eV": -0.004, "slab_gap_eV": 3.592, "highest_filled_state_shares": {"Si": 0.0, "O": 0.95, "Hf": 0.04, "Ti": 0.0, "Y": 0.0}, "lowest_empty_state_shares": {"Si": 0.0, "O": 0.21, "Hf": 0.03, "Ti": 0.73, "Y": 0.03}, "threshold_shift_V": -1.244, "largest_force_left_eV_per_angstrom": 0.373, "dopants": {"Ti": {"effective_coordination_number": 4.21, "oxygen_bond_angstrom": 1.866, "share_of_its_oxygens_on_Si": 0.2, "share_of_its_oxygens_on_Hf": 0.6}, "Y": {"effective_coordination_number": 5.35, "oxygen_bond_angstrom": 2.29, "share_of_its_oxygens_on_Si": 0.45, "share_of_its_oxygens_on_Hf": 0.55}}, "Si_O_Si_bridges": 41, "oxygens_on_one_Si": 14, "O_O_bonds": 0}, "structure_from_the_learned_potentials": {"cell_angstrom": [10.5, 10.5, 29.0], "elements": "Si O O O O O O Si O Si O O Si O Si Si O O O O O O O Si O Si Si Si O Si O O Si O Si O O O Si Si O O O O O O Si Si O O O O O O Si Si O O O O O Si Si O O O O Si O Si O Si Hf O O Hf O O Hf Hf Hf O O Hf O O Hf O O O O O O Hf Hf O O Hf O O O O O O O O Hf O O Hf O O Hf Hf O O Hf O O O O O O Hf O Hf O O O Hf O O O Hf Hf Hf Hf O O O O O Hf Hf Ti O O O O O Y Y O O O O O Y O Ti Y Y O O Y", "tags": "111010101010111010011001010101100011111010010110000111001101001101000001211112221112221121212212111211121112221221221211222121111212212121212222111111111111111111111", "positions_angstrom": [[3.527, 7.488, 17.0], [6.561, 5.65, 17.628], [10.001, 6.965, 15.221], [4.388, 4.452, 6.068], [2.117, 6.96, 11.282], [7.135, 4.186, 6.0], [7.634, 6.276, 10.018], [8.097, 5.47, 6.376], [9.066, 3.46, 11.042], [2.338, 1.19, 5.812], [6.353, 1.209, 9.83], [5.652, 2.505, 7.445], [5.122, 7.981, 9.613], [9.37, 7.845, 9.063], [7.737, 4.063, 11.849], [0.326, 8.301, 8.437], [7.442, 10.474, 11.996], [5.387, 7.601, 8.045], [7.51, 8.94, 6.979], [6.184, 9.059, 10.193], [2.093, 9.758, 11.769], [2.685, 3.723, 7.78], [7.8, 0.941, 7.569], [0.014, 4.05, 10.495], [9.202, 10.196, 5.423], [6.354, 2.45, 14.223], [0.176, 9.542, 5.755], [2.147, 5.577, 12.191], [9.549, 5.746, 5.675], [6.261, 5.452, 9.754], [0.935, 4.506, 11.755], [5.148, 8.707, 5.783], [6.307, 1.23, 8.217], [0.181, 9.492, 7.369], [2.321, 8.486, 10.778], [1.741, 6.203, 13.676], [1.227, 8.814, 9.617], [5.137, 6.488, 10.272], [8.99, 6.268, 9.155], [5.132, 10.328, 6.04], [6.878, 3.03, 12.765], [1.743, 5.409, 5.84], [5.978, 4.854, 8.282], [3.455, 4.659, 12.106], [0.517, 6.892, 7.647], [3.171, 1.972, 9.786], [2.14, 7.684, 14.366], [0.481, 6.482, 6.073], [0.49, 7.967, 5.287], [2.345, 2.781, 5.354], [3.814, 0.568, 5.494], [3.691, 8.607, 9.942], [9.704, 0.946, 12.745], [8.215, 5.354, 12.659], [2.765, 4.144, 6.21], [6.256, 7.944, 6.715], [10.239, 5.441, 9.75], [2.277, 7.198, 15.96], [8.501, 5.274, 7.951], [6.43, 4.195, 10.775], [6.557, 0.323, 5.377], [7.849, 10.387, 6.308], [6.203, 10.485, 10.984], [8.635, 9.424, 14.173], [1.267, 0.123, 5.182], [0.766, 2.813, 9.618], [5.297, 0.058, 7.665], [2.272, 2.344, 8.525], [1.971, 1.234, 7.396], [5.749, 4.013, 6.891], [7.004, 6.656, 6.096], [8.342, 0.286, 13.347], [10.043, 2.059, 23.382], [2.726, 0.935, 15.363], [7.386, 1.194, 14.374], [6.25, 5.656, 19.692], [9.963, 10.315, 19.682], [3.645, 3.808, 23.809], [2.202, 7.306, 22.287], [4.793, 5.556, 23.375], [10.01, 1.936, 19.84], [7.39, 0.229, 20.18], [3.694, 4.102, 15.301], [10.041, 5.558, 23.391], [6.043, 5.557, 21.79], [6.085, 0.306, 23.756], [6.566, 2.014, 19.55], [2.391, 3.819, 20.228], [8.893, 7.309, 23.818], [3.134, 8.511, 18.202], [8.896, 0.315, 23.817], [1.232, 3.069, 15.616], [8.894, 3.807, 23.812], [4.791, 9.054, 23.381], [8.342, 8.991, 19.285], [0.792, 9.052, 21.806], [3.784, 5.939, 17.53], [3.111, 5.667, 19.516], [4.804, 2.019, 13.888], [0.836, 3.81, 23.755], [10.038, 7.75, 19.386], [10.008, 0.667, 15.76], [7.172, 3.871, 20.2], [3.32, 9.055, 21.993], [2.043, 7.327, 20.233], [3.38, 2.661, 17.553], [6.732, 7.546, 16.85], [8.572, 2.06, 21.993], [0.836, 0.308, 23.756], [7.458, 7.308, 22.284], [1.384, 5.526, 18.393], [3.644, 7.306, 23.808], [10.043, 9.058, 23.393], [10.295, 5.661, 19.558], [8.571, 9.06, 22.006], [3.317, 5.557, 21.992], [4.762, 4.027, 17.031], [0.799, 2.057, 21.8], [4.699, 4.318, 19.244], [4.762, 1.042, 19.523], [0.791, 5.561, 21.804], [3.323, 2.055, 21.999], [6.085, 3.813, 23.756], [3.021, 2.085, 19.387], [3.645, 0.304, 23.812], [1.125, 9.074, 19.325], [8.504, 2.101, 18.584], [2.323, 0.166, 20.104], [6.392, 8.809, 18.492], [7.459, 0.31, 22.289], [7.262, 6.734, 15.117], [8.57, 5.56, 22.003], [6.084, 7.303, 23.752], [1.131, 1.13, 16.63], [7.456, 3.81, 22.284], [9.936, 9.128, 15.655], [4.791, 2.057, 23.388], [1.092, 8.921, 14.428], [6.045, 2.063, 21.805], [4.712, 6.926, 19.929], [0.835, 7.309, 23.765], [6.046, 9.053, 21.799], [2.207, 3.806, 22.283], [2.208, 0.306, 22.285], [2.783, 2.701, 14.685], [3.503, 8.261, 13.766], [4.886, 7.977, 16.29], [7.598, 7.196, 20.156], [0.875, 9.676, 17.37], [6.388, 3.531, 15.418], [0.918, 1.15, 11.596], [4.69, 9.208, 19.772], [8.534, 8.623, 17.191], [2.454, 1.983, 12.84], [9.425, 5.204, 17.836], [6.162, 2.743, 17.753], [9.943, 3.852, 20.226], [0.62, 5.274, 16.277], [9.194, 4.469, 15.258], [8.675, 5.957, 14.405], [4.367, 2.739, 11.623], [3.53, 10.365, 13.486], [1.029, 1.926, 18.532], [4.856, 0.396, 11.758], [8.058, 3.675, 17.017]]}, "structure_after_r2SCAN": {"cell_angstrom": [10.5, 10.5, 29.0], "elements": "Si O O O O O O Si O Si O O Si O Si Si O O O O O O O Si O Si Si Si O Si O O Si O Si O O O Si Si O O O O O O Si Si O O O O O O Si Si O O O O O Si Si O O O O Si O Si O Si Hf O O Hf O O Hf Hf Hf O O Hf O O Hf O O O O O O Hf Hf O O Hf O O O O O O O O Hf O O Hf O O Hf Hf O O Hf O O O O O O Hf O Hf O O O Hf O O O Hf Hf Hf Hf O O O O O Hf Hf Ti O O O O O Y Y O O O O O Y O Ti Y Y O O Y", "tags": "111010101010111010011001010101100011111010010110000111001101001101000001211112221112221121212212111211121112221221221211222121111212212121212222111111111111111111111", "positions_angstrom": [[4.034, 6.677, 16.655], [6.99, 4.925, 17.266], [10.444, 6.275, 15.003], [4.388, 4.452, 6.068], [2.118, 6.686, 11.071], [7.135, 4.186, 6.0], [7.694, 6.154, 10.071], [8.097, 5.47, 6.376], [9.102, 3.082, 10.703], [2.338, 1.19, 5.812], [6.453, 1.147, 9.821], [5.652, 2.505, 7.445], [5.209, 7.879, 9.622], [9.414, 7.785, 9.128], [7.84, 3.622, 11.625], [0.326, 8.301, 8.437], [7.751, 10.246, 11.83], [5.387, 7.601, 8.045], [7.51, 8.94, 6.979], [6.35, 8.928, 10.083], [2.299, 9.471, 11.783], [2.685, 3.723, 7.78], [7.8, 0.941, 7.569], [0.028, 3.807, 10.302], [9.202, 10.196, 5.423], [6.8, 1.878, 14.006], [0.176, 9.542, 5.755], [2.294, 5.202, 11.822], [9.549, 5.746, 5.675], [6.32, 5.344, 9.786], [1.028, 4.126, 11.547], [5.148, 8.707, 5.783], [6.307, 1.23, 8.217], [0.181, 9.492, 7.369], [2.384, 8.252, 10.72], [2.105, 5.611, 13.391], [1.309, 8.745, 9.585], [5.235, 6.407, 10.308], [9.035, 6.199, 9.193], [5.132, 10.328, 6.04], [6.973, 2.494, 12.465], [1.743, 5.409, 5.84], [5.978, 4.854, 8.282], [3.6, 4.367, 11.462], [0.517, 6.892, 7.647], [3.174, 1.846, 9.766], [2.561, 7.047, 14.099], [0.481, 6.482, 6.073], [0.49, 7.967, 5.287], [2.345, 2.781, 5.354], [3.814, 0.568, 5.494], [3.771, 8.466, 9.936], [10.148, 0.562, 12.468], [8.454, 4.811, 12.463], [2.765, 4.144, 6.21], [6.256, 7.944, 6.715], [10.252, 5.284, 9.728], [2.768, 6.452, 15.637], [8.501, 5.274, 7.951], [6.501, 3.991, 10.683], [6.557, 0.323, 5.377], [7.849, 10.387, 6.308], [6.457, 10.326, 10.895], [9.079, 8.947, 13.822], [1.267, 0.123, 5.182], [0.814, 2.697, 9.348], [5.297, 0.058, 7.665], [2.272, 2.344, 8.525], [1.971, 1.234, 7.396], [5.749, 4.013, 6.891], [7.004, 6.656, 6.096], [8.838, -0.141, 13.081], [10.781, 1.083, 22.99], [3.112, 0.042, 15.182], [8.07, 0.871, 14.18], [6.88, 4.709, 19.31], [10.663, 9.369, 19.4], [4.383, 2.832, 23.416], [2.94, 6.33, 21.894], [5.531, 4.58, 22.982], [10.742, 0.969, 19.557], [8.124, -0.69, 19.806], [4.319, 3.541, 14.981], [10.779, 4.582, 22.998], [6.781, 4.581, 21.398], [6.823, -0.67, 23.364], [7.333, 1.094, 19.095], [3.132, 2.825, 19.82], [9.631, 6.333, 23.425], [3.648, 7.723, 17.831], [9.634, -0.661, 23.424], [1.77, 2.331, 15.587], [9.632, 2.831, 23.42], [5.53, 8.078, 22.988], [9.004, 8.058, 18.976], [1.53, 8.075, 21.413], [4.266, 5.136, 17.192], [3.671, 4.732, 19.142], [5.363, 1.18, 14.129], [1.574, 2.834, 23.363], [10.717, 6.813, 18.949], [10.294, 0.068, 15.628], [7.85, 2.927, 19.808], [4.058, 8.079, 21.6], [2.803, 6.462, 19.854], [4.142, 1.844, 16.955], [7.192, 6.791, 16.576], [9.31, 1.083, 21.601], [1.574, -0.668, 23.363], [8.196, 6.332, 21.891], [1.845, 4.639, 18.141], [4.382, 6.33, 23.415], [10.781, 8.082, 23.0], [10.624, 4.646, 19.143], [9.309, 8.084, 21.614], [4.055, 4.581, 21.599], [5.596, 3.336, 16.652], [1.537, 1.081, 21.407], [5.343, 3.389, 18.774], [5.513, 0.161, 19.016], [1.529, 4.585, 21.411], [4.061, 1.079, 21.606], [6.824, 2.837, 23.363], [3.802, 1.197, 18.86], [4.383, -0.672, 23.419], [1.78, 8.121, 18.968], [9.276, 1.096, 18.226], [3.107, -0.787, 19.707], [6.991, 7.895, 18.296], [8.197, -0.667, 21.896], [7.762, 6.067, 14.838], [9.308, 4.583, 21.61], [6.822, 6.327, 23.359], [1.56, 0.234, 16.384], [8.194, 2.834, 21.891], [10.305, 8.413, 15.346], [5.529, 1.08, 22.995], [1.462, 8.227, 14.189], [6.783, 1.087, 21.412], [5.348, 5.961, 19.573], [1.573, 6.333, 23.372], [6.784, 8.076, 21.406], [2.945, 2.83, 21.89], [2.946, -0.671, 21.892], [3.443, 2.002, 14.883], [3.88, 7.654, 13.436], [5.375, 7.216, 15.953], [8.379, 6.125, 19.728], [1.289, 8.809, 16.978], [7.033, 3.061, 15.072], [1.453, 0.988, 11.552], [5.208, 8.27, 19.46], [9.035, 7.842, 16.886], [3.004, 1.65, 12.898], [9.91, 4.017, 17.43], [6.982, 1.893, 17.276], [10.619, 2.871, 19.951], [1.14, 4.509, 15.984], [9.834, 3.708, 14.805], [9.159, 5.245, 14.167], [4.592, 2.468, 11.491], [3.967, 9.783, 13.362], [1.783, 0.988, 18.243], [5.104, 0.163, 11.667], [8.961, 2.18, 16.271]]}, "run_times": ["melt and quench of 2 cells with the learned potential PET-MAD, 64 runs (165 atoms): 2,120 to 9,281 s each on 4 vCPUs (AMD EPYC, Intel Xeon).", "r²SCAN relaxation, 128 runs (165 atoms): 113 to 1,138 s each on 16 vCPUs (AMD EPYC, Intel Xeon).", "HSE06 single point, 4 runs (165 atoms): 720 to 931 s each on 16 vCPUs (Intel Xeon)."]}